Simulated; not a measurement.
{"formula": "LaAuGe", "space_group": "P6_3mc", "property": "relaxed structure and formation energy", "method": {"name": "r²SCAN", "program": "our DFT code", "known_error": "On alloys and other crystals with few anions or none in our tests, it missed measured formation enthalpies by 0.05 eV per atom and volumes by 1.5% on average."}, "notes": ["The values with spin–orbit coupling rest on a further run, with no atom moved. All the others leave it out. In our tests on six compounds, our DFT code and VASP differed by 0.01 eV per atom on average in the coupling's effect on the formation energy.", "The hull is built from a list of measured and predicted phases of these elements, in the same method. Most of those were relaxed by a learned potential and then loosely by DFT, which in a few left the potential's cell as it was.", "In our tests the cohesive energies of 22 transition metals missed by 0.4 eV per atom on average, and a compound carries its elements' errors in proportion.", "The states at the Fermi level are averaged over about 0.1 eV.", "The formation energy is relative to double hcp La, fcc Au and diamond Ge."], "values": {"formation_energy_eV_per_atom": -0.977, "energy_above_hull_meV_per_atom": 0, "cohesive_energy_eV_per_atom": 4.72, "band_gap_eV": 0.0, "states_at_fermi_level_per_eV_per_atom": 0.19, "unenhanced_sommerfeld_coefficient_mJ_per_K2_per_mol_of_atoms": 0.45, "density_g_per_cm3": 9.46, "volume_Å3_per_atom": 23.91, "magnetic_order": "none", "formation_energy_with_spin_orbit_eV_per_atom": -0.997, "band_gap_with_spin_orbit_eV": 0.0, "states_at_fermi_level_with_spin_orbit_per_eV_per_atom": 0.18, "dimensions_of_bonding": 3, "is_polar": true, "nearest_neighbours_Å": {"Au–Ge": 2.61, "La–Ge": 3.2}, "neighbours": {"La": "6 Ge (3 at 3.20 and 3 at 3.42 Å) and 6 Au (3 at 3.25 and 3 at 3.36 Å)", "Au": "3 Ge at 2.61 Å and 6 La (3 at 3.25 and 3 at 3.36 Å)", "Ge": "3 Au at 2.61 Å and 6 La (3 at 3.20 and 3 at 3.42 Å)"}, "lowest_mixture_of_other_formulas": [{"formula": "La3Au2Ge4", "space_group": "C2/m", "share_of_atoms": 0.5, "formation_energy_eV_per_atom": -0.928, "structure_is_from": "Alexandria"}, {"formula": "La3Au4Ge2", "space_group": "C2/m", "share_of_atoms": 0.5, "formation_energy_eV_per_atom": -0.938, "structure_is_from": "Alexandria"}], "energy_above_that_mixture_meV_per_atom": -44}, "measured": ["Measured at an unlisted temperature: a = 4.462 Å and c = 8.161 Å (Schnelle et al., Journal of Physics Condensed Matter, 1997; COD 1510164). The relaxed volume is 1.9% larger. In the measured cell, the relaxed fractional coordinates put every atom within 0.03 Å of its measured place.", "Measured: volume 23.45 Å³/atom (diffraction)."], "structure": {"cell": {"a": 4.49, "c": 8.216}, "sites": [["La", "2a", 0, 0, 0], ["Au", "2b", "1/3", "2/3", 0.2389], ["Ge", "2b", "1/3", "2/3", 0.7719]], "relaxed_in": "r²SCAN", "before_relaxation": {"source": "a measured one from the Crystallography Open Database", "space_group": "P6_3mc", "cell": {"a": 4.462, "c": 8.161}, "sites": [["La", "2a", 0, 0, 0], ["Au", "2b", "1/3", "2/3", 0.2404], ["Ge", "2b", "1/3", "2/3", 0.7677]]}}, "notes_on_the_results": {"notes": ["DFT reaches this structure both by itself and after a learned potential has taken the relaxation's first steps. No distortion of lower symmetry was looked for, except any that an order of spins or orbitals brings, so the crystal may be unstable against one.", "Another structure of this formula, one built by analogy in space group P6_3/mmc, lies 3 meV per atom above the crystal, which counts as a tie, and has nearly the same volume.", "The relaxed crystal is itself among the listed phases, one from the Materials Project, and the Materials Project or the COD lists a sample in its space group.", "No lower state came from starting with parallel spins.", "It has no gap, as the valence and conduction bands overlap, by at least 0.45 eV.", "With spin–orbit coupling it has no gap, as the valence and conduction bands overlap by at least 0.42 eV. Without it there is none, as they overlap by at least 0.45 eV. The two overlaps come from different k-points, so a change in them needn't all be the coupling's."]}, "run_times": {"relaxation_and_ground_state": ["Our DFT code, r²SCAN single point, 6 runs (6 atoms): from 7 s (75 k-points, spin-polarised) to 33 s (320 k-points, spin-polarised, light settings) on 4 vCPUs, summing to 2.0 min.", "Our DFT code, r²SCAN relaxation, 2 runs (6 atoms): 12 s (144 k-points, 4 steps) and 55 s (405 k-points, 12 steps) on 4 vCPUs (AMD EPYC).", "Our DFT code, r²SCAN single point with band energies, 3 runs (6 atoms, 405 k-points): from 18 s (bands at 147 k-points) to 21 s (bands at 30 k-points) on 4 vCPUs (AMD EPYC), summing to 58 s.", "Our DFT code, r²SCAN single point with band energies (6 atoms, 405 k-points, bands at 417 k-points): 27 s on 16 vCPUs (AMD EPYC).", "Our DFT code, r²SCAN single point with density of states (6 atoms, 196 k-points, 1,568-point k-mesh for the density of states): 37 s on 4 vCPUs (Intel Xeon).", "Our DFT code, r²SCAN+SOC single point with density of states (6 atoms, 196 k-points, 1,568-point k-mesh for the density of states): 59 s on 16 vCPUs (Intel Xeon).", "Our DFT code, r²SCAN+SOC single point with band energies (6 atoms, 196 k-points, bands at 11 k-points): 60 s on 4 vCPUs (Intel Xeon).", "Together these used 46 vCPU-minutes."]}}